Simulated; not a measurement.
{"formula": "LuNiSn4", "space_group": "Cmmm", "property": "orbital make-up of the electronic states", "method": {"name": "r²SCAN, with Löwdin's projections of the states", "program": "our DFT code", "known_error": "In our tests on 61 crystals, our DFT code and VASP agreed within 0.05 eV on a centre and 1 point on a share nine times in ten, but another choice of orbitals often changes a share by 10 to 60% of itself, and typically moves a centre by 0.1 eV, or by 0.3 for an early metal's d and 0.7 for a metal's p."}, "notes": ["Our DFT code projects the states on free atoms' orbitals, made orthogonal by Löwdin's method, and our own script averages over energy, so counts and shares are approximate.", "A shell's centre is the mean energy of the middle 80% of its filled states, over all its element's atoms, and its marks are the means around their 10% and 90% points. Its count includes its share of the bonds, so a formally empty shell has one too.", "Energies are from the Fermi level, and states are counted down to −12 eV, or −17 for Lu 5d, Sn 5s and Sn 5p. A shell may have gaps between its marks, so its centre is a mean and needn't be a level. Weight in a distant band can pull a mark far out, and the centre too.", "Densities of states are of both spins, and are converged to about 5%, except beside narrow peaks and in dips. Those at the Fermi level are averaged over about 0.1 eV, so beside a steep edge they take in its tail.", "The rest of the states lies in shells that aren't named, such as most elements' outer s, or in no orbital, as between the atoms. Most metals' empty p shells aren't projected on, so their neighbours' counts and shares take in part of that weight.", "The d shell of Lu is wide enough to take in part of the neighbours' states, so its weight in the filled states and at the Fermi level can be too high.", "r²SCAN puts Lu's filled 4f levels too high, so their centre is too shallow.", "These states are calculated without spin–orbit coupling, which would split Lu 4f and Sn 5p.", "The remaining notes are on the crystal's structure and ground state.", "r²SCAN puts grey tin, the reference for Sn, about 0.1 eV per atom too far below white tin, the metal (against the real difference in Mehl et al., arXiv:2010.07168). So a metal's formation energy can be about 0.1 eV too high for each Sn atom, as our fit to measured intermetallics also finds, with a wide scatter. That changes its energy above the hull only where elemental Sn is a competing phase."], "structure": {"cell": {"a": 4.363, "b": 28.274, "c": 4.398}, "sites": [["Lu", "4i", 0, 0.3073, 0], ["Ni", "4j", 0, 0.0524, 0.5], ["Sn", "2a", 0, 0, 0], ["Sn", "2c", 0.5, 0, 0.5], ["Sn", "4i", 0, 0.1094, 0], ["Sn", "4j", 0, 0.2145, 0.5], ["Sn", "4j", 0, 0.3902, 0.5]], "relaxed_in": "r²SCAN", "starting_structure": "a calculated one from the Materials Project"}, "values": {"filled_shells": {"Lu 5d": {"electrons_per_atom": 2.3, "centre_eV": -2.7, "lower_mark_eV": -7.7, "upper_mark_eV": -0.6}, "Lu 4f": {"electrons_per_atom": 14.0, "centre_eV": -5.56, "lower_mark_eV": -5.6, "upper_mark_eV": -5.5}, "Ni 3d": {"electrons_per_atom": 9.0, "centre_eV": -2.33, "lower_mark_eV": -3.7, "upper_mark_eV": -1.3}, "Sn 5s": {"electrons_per_atom": 1.4, "centre_eV": -7.68, "lower_mark_eV": -10.5, "upper_mark_eV": -2.9}, "Sn 5p": {"electrons_per_atom": 2.7, "centre_eV": -3.59, "lower_mark_eV": -8.2, "upper_mark_eV": -1.0}}, "states_at_the_fermi_level_per_eV_per_atom": 0.37, "mean_states_per_eV_per_atom_in_ranges_from_the_fermi_level": {"−1.5 to 0 eV": 0.48, "−0.3 to 0 eV": 0.31, "0 to 0.3 eV": 0.43, "0 to 1.5 eV": 0.45}, "shares_at_the_fermi_level_percent": {"Sn 5p": 48, "Lu 5d": 20, "Ni 3d": 18, "Sn 5s": 10, "the rest": 5}, "states_at_the_fermi_level_per_eV_per_atom_of_its_element": {"Lu 5d": 0.44, "Lu 4f": 0.002, "Ni 3d": 0.4, "Sn 5s": 0.054, "Sn 5p": 0.27}}, "ground_state": {"method": "r²SCAN", "program": "our DFT code", "energy_above_hull_meV_per_atom": 68, "magnetic_order": "none"}, "notes_on_the_results": {"notes": ["Within 1.5 eV of the Fermi level the density of states, per eV and atom and averaged over about 0.1 eV, is highest (0.74) at −1.35 eV. Within 1.5 eV of the Fermi level it is lowest (0.31) at −0.20 eV."]}, "run_times": {"this_property": ["Our DFT code, r²SCAN single point with density of states (12 atoms, 8×8×8 k-mesh, 15×15×15 k-mesh for the density of states): 95 s on 16 vCPUs (AMD EPYC)."]}}